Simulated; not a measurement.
{"formula": "Ca6Si2Bi", "space_group": "Immm", "property": "orbital make-up of the electronic states", "method": {"name": "r²SCAN, with Löwdin's projections of the states", "program": "our DFT code", "known_error": "In our tests on 61 crystals, our DFT code and VASP agreed within 0.05 eV on a centre and 1 point on a share nine times in ten, but another choice of orbitals often changes a share by 10 to 60% of itself, and typically moves a centre by 0.1 eV, or by 0.3 for an early metal's d and 0.7 for a metal's p."}, "notes": ["Our DFT code projects the states on free atoms' orbitals, made orthogonal by Löwdin's method, and our own script averages over energy, so counts and shares are approximate.", "A shell's centre is the mean energy of the middle 80% of its filled states, over all its element's atoms, and its marks are the means around their 10% and 90% points. Its count includes its share of the bonds, so a formally empty shell has one too.", "Energies are from the Fermi level, and states are counted down to −17 eV. A shell may have gaps between its marks, so its centre is a mean and needn't be a level. Weight in a distant band can pull a mark far out, and the centre too.", "Densities of states are of both spins, and are converged to about 5%, except beside narrow peaks and in dips. Those at the Fermi level are averaged over about 0.1 eV, so beside a steep edge they take in its tail.", "The rest of the states lies in shells that aren't named, such as most elements' outer s, or in no orbital, as between the atoms. Most metals' empty p shells aren't projected on, so their neighbours' counts and shares take in part of that weight.", "The empty d shell of Ca is projected on for the shares, and not for the counts.", "The d shell of Ca is wide enough to take in part of the neighbours' states, so its weight at the Fermi level can be too high.", "These states are calculated without spin–orbit coupling, which would split Bi 6p."], "structure": {"cell": {"a": 9.709, "b": 10.281, "c": 10.791}, "sites": [["Ca", "8l", 0, 0.2806, 0.2323], ["Ca", "8m", 0.2017, 0, 0.1796], ["Ca", "8n", 0.2757, 0.3113, 0], ["Si", "4g", 0, 0.1202, 0], ["Si", "4i", 0, 0, 0.3899], ["Bi", "2b", 0, 0.5, 0.5], ["Bi", "2d", 0.5, 0, 0.5]], "relaxed_in": "r²SCAN", "starting_structure": "a calculated one from the Alexandria database"}, "values": {"filled_shells": {"Si 3p": {"electrons_per_atom": 4.0, "centre_eV": -1.9, "lower_mark_eV": -4.1, "upper_mark_eV": -0.5}, "Bi 6s": {"electrons_per_atom": 1.9, "centre_eV": -10.87, "lower_mark_eV": -10.9, "upper_mark_eV": -9.5}, "Bi 6p": {"electrons_per_atom": 4.9, "centre_eV": -2.34, "lower_mark_eV": -3.4, "upper_mark_eV": -1.1}}, "states_at_the_fermi_level_per_eV_per_atom": 0.36, "mean_states_per_eV_per_atom_in_ranges_from_the_fermi_level": {"−1.5 to 0 eV": 0.56, "−0.3 to 0 eV": 0.62, "0 to 0.3 eV": 0.37, "0 to 1.5 eV": 0.53}, "shares_at_the_fermi_level_percent": {"Ca 3d": 59, "Si 3p": 14, "Bi 6p": 1, "the rest": 26}, "states_at_the_fermi_level_per_eV_per_atom_of_its_element": {"Ca 3d": 0.33, "Si 3p": 0.23, "Bi 6s": 0.001, "Bi 6p": 0.029}}, "ground_state": {"method": "r²SCAN", "program": "our DFT code", "energy_above_hull_meV_per_atom": 78, "magnetic_order": "none"}, "notes_on_the_results": {"notes": ["Within 1.5 eV of the Fermi level the density of states, per eV and atom and averaged over about 0.1 eV, is highest (1.03) at the upper end of that range. Within 1.5 eV of the Fermi level it is lowest (0.033) at +0.40 eV."]}, "run_times": {"this_property": ["Our DFT code, r²SCAN single point with density of states, 2 runs (18 atoms, 5×5×5 k-mesh, 10×10×10 k-mesh for the density of states): 44 s to 1.8 min each on 16 vCPUs.", "Of these, the runs added for the analysis of the shells (methods run: r²SCAN) used 12 vCPU-minutes.", "Of these, the runs added for the analysis of the Fermi level (methods run: r²SCAN) used 28 vCPU-minutes.", "A calculation may also rest on runs that weren't added for it."]}}